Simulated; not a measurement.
{"formula": "Rh", "space_group": "Fm-3m", "property": "dilute substitutional solute", "of": {"solute": "Zr"}, "method": {"name": "r²SCAN supercell, relaxed in a fixed cell and corrected for its strain", "program": "dft", "known_error": "In pure non-magnetic metals, plain r²SCAN missed 22 measured heats of solution by 0.13 eV on average and up to 0.5, 32 changes of volume by 0.6 Å³ and up to 3.8, with transition metals' the worst, and 18 bindings with a vacancy by 0.07 eV and up to 0.2, and all three heats at saturation were 0.3 to 0.7 eV too high."}, "notes": ["One atom of Zr took the place of one of Rh in a supercell of 48 atoms that repeats every 9.3 Å, and the atoms were relaxed in the fixed cell.", "No site between the atoms was calculated. Each relaxation kept its starting symmetry, so a lower form with less would have been missed. Zero-point motion and the entropy of vibrations are left out."], "values": {"replaces": "Rh", "heat_of_solution_from_its_element_eV": -2.35, "heat_of_solution_at_saturation_eV": 0.61, "change_of_volume_Å3_per_solute_atom": 6.2, "strongest_binding_with_a_neighbouring_vacancy_eV": 0.06}, "structure": {"cell": {"a": 3.8}, "sites": [["Rh", "4a", 0, 0, 0]], "relaxed_in": "r²SCAN", "starting_structure": "a measured one from the Crystallography Open Database"}, "ground_state": {"method": "r²SCAN", "program": "dft", "energy_above_hull_meV_per_atom": 0, "magnetic_order": "none"}, "notes_on_the_results": {"notes": ["Its heat of solution is −2.35 eV, counted from ω-Zr (space group P6/mmm, lower in r²SCAN than its usual form), so dissolving it gives off heat. At saturation the heat is 0.61 eV, with a chemical potential, counted from the element at 0 K, of −2.96 eV for Zr, in equilibrium with solid ZrRh₃ from the Materials Project. The higher that is, the less dissolves.", "Relaxing moves the nearest atoms: 12 Rh by 0.03 Å outwards on average. By the cell's stress and the host's bulk modulus, each atom of Zr would swell the crystal by 6.2 Å³, or 45% of a mean atom's volume. For the fixed cell's strain, 0.03 eV has been taken off its energy there. The Zr has next to no moment.", "Its binding energy with a vacancy of Rh at 2.69 Å is 0.06 eV, so they attract. There the Zr moves 0.18 Å towards the empty site. That is counted from the solute and the vacancy in cells of their own, with every cell corrected for its strain."]}, "run_times": {"this_property": ["Choice of a supercell: 4 s on 16 vCPUs (AMD EPYC).", "r²SCAN single point, 3 runs (1 atom, 12,096 k-points): 37 to 44 s each on 4 vCPUs (AMD EPYC), summing to 2.0 min.", "r²SCAN single point, 7 runs: from 46 s (48 atoms, 3×3×3 k-mesh, spin-polarised) to 4.7 min (47 atoms, 252 k-points) on 16 vCPUs (AMD EPYC), summing to 15 min.", "r²SCAN relaxation in a fixed cell, 6 runs (3×3×3 k-mesh): from 27 s to 1.8 min (both of those: 48 atoms, 4 steps) on 16 vCPUs (AMD EPYC), summing to 5.0 min.", "Together these used 5.4 vCPU-hours.", "Its runs, timed or not, include those on the perfect crystal, but not any shared ones behind its elements' energies and its competing phases."]}}